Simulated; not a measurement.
{"formula": "Pr5Ta2O12", "space_group": "C2/m", "property": "refractive index and optical absorption", "method": {"name": "r²SCAN by independent particles, moved to HSE06's gap, without excitons, local fields, phonons or spin–orbit coupling", "program": "our DFT code", "known_error": "We have no test on magnets or with 4f electrons held in the core, and in our tests on 54 other crystals with direct gaps over 1.2 eV, it missed the refractive index measured below the gap by 3% on average."}, "notes": ["In a magnet one shift for all transitions is crude, and those within an ion's own shell, which colour many such crystals, are missing. The 4f electrons of Pr are held in the core, so every transition from or to them is missing, and the real crystal can absorb light below these onsets.", "Spin–orbit coupling, which is left out, may change the gap and this spectrum.", "Spin–orbit coupling, which is left out, may lower the onsets.", "The onsets share the error of HSE06's gap. We have no test on such magnets, and in our tests on 44 magnetic insulators of 3d metals HSE06 missed the measured gap by 0.7 eV on average.", "The remaining notes are on the crystal's structure and ground state.", "Pr is calculated as trivalent, with its 4f electrons held in the core, so their moment and levels are left out. Its PAW file is pslibrary's, regenerated with an added f projector that was set by agreement with VASP.", "Pr's filled 4f level can really lie above the anions' bands, and narrow the gap greatly.", "The ground state's values with spin–orbit coupling are our DFT code's without it, plus the changes that VASP finds in r²SCAN, since our DFT code can't add it with our PAW files that hold 4f electrons in the core.", "r²SCAN can choose the wrong magnetic order, or give one to a crystal that really has none."], "caution": "The crystal's structure or ground state is in some doubt; see the notes after the results.", "structure": {"cell": {"a": 12.887, "b": 6.08, "c": 7.756, "beta": 107.46}, "sites": [["Pr", "2a", 0, 0, 0], ["Pr", "4i", 0.3056, 0, 0.1401], ["Pr", "4i", 0.3075, 0, 0.6688], ["Ta", "4h", 0, 0.2353, 0.5], ["O", "4i", 0.001, 0, 0.6863], ["O", "4i", 0.4991, 0, 0.6747], ["O", "8j", 0.1553, 0.2504, 0.0776], ["O", "8j", 0.1589, 0.2609, 0.5788]], "relaxed_in": "r²SCAN", "starting_structure": "a calculated one from the Alexandria database"}, "values": {"refractive_index_at_long_wavelengths": 2.17, "electronic_permittivity": 4.71, "refractive_index_at_589_nm": 1.89, "refractive_index_at_589_nm_by_polarisation": {"along b": 1.67, "along c": 1.86, "perpendicular to the bc plane": 2.12}, "birefringence_at_long_wavelengths": 0.324, "birefringence_at_589_nm": 0.458, "abbe_number": null, "onset_of_direct_absorption_at_1_per_μm_eV": 1.69, "onset_above_band_gap_eV": 0.02, "onset_of_direct_absorption_at_10_per_μm_eV": 1.69, "direct_absorption_at_589_nm_per_μm": 0, "efficiency_of_an_ideal_solar_cell_0.5_μm_thick_by_direct_absorption_percent": 16.0}, "ground_state": {"method": "r²SCAN", "program": "our DFT code", "energy_above_hull_meV_per_atom": 22, "magnetic_order_without_4f_moments": "antiferromagnetic"}, "notes_on_the_results": {"notes": ["Every transition is moved up by 0.77 eV, which makes the least direct gap 1.69 eV, as in HSE06. The band gap in HSE06 is 1.66 eV, and without phonons nothing is absorbed between the two.", "The transition across r²SCAN's least direct gap is weak: its Kane energy 2|p|²/m is 0.34 eV, as a mean over polarisations. No transition at that point up to 3.0 eV higher has a mean Kane energy of 1 eV. But absorption is strong just above that gap, so the transition across the least direct gap doesn't describe the edge.", "Some polarisation reaches 1 per μm at 1.69 eV, and each has done so by 2.32 eV. But they don't all reach it at once until 5.32 eV.", "Up to 9 eV, the mean ε₂, smoothed by 0.1 eV, has peaks of 2.6 at 3.1 eV and 4.7 at 6.9 eV.", "The mean index rises by 0.7364 from 656 to 486 nm, for an Abbe number of 1.2, which doesn't count, since the crystal absorbs at or near those wavelengths.", "Sunlight (AM1.5G) offers 23.6 mA/cm² above the band gap of 1.66 eV, of which a film 500 nm thick on a mirror, with no reflection at its front, absorbs 12.9. With only the radiative loss of a perfect absorber with that gap, a film's efficiency would be 16.0%.", "The remaining notes are on the crystal's structure and ground state.", "Where a spin is spread over several atoms, as here, the gap in r²SCAN was typically about half of HSE06's in our tests."]}, "run_times": {"this_property": ["Our DFT code, HSE06 single point with band energies (38 atoms, 18 k-points, bands at 9 k-points, spin-polarised): 22 min on 32 vCPUs (Intel Xeon).", "Our DFT code, r²SCAN single point with independent-particle optics, 2 runs (38 atoms, 160 k-points, spin-polarised): 3.6 min (1 k-point for the optics, 120 empty bands) and 2.8 h (190 empty bands, k·p interpolation between the k-points) on 16 vCPUs (Intel Xeon).", "Together these used 57 vCPU-hours."]}}